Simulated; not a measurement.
{"formula": "Sc2HfPd3Ge3", "space_group": "Amm2", "property": "plasma frequency and Fermi velocity", "method": {"name": "r²SCAN", "program": "The DFT code and BoltzTraP2 26.3.1", "known_error": "In our tests on 28 metals, its plasma frequencies missed the measured ones by 13% in the median and were mostly too high, most of all in the magnets Fe and FeSn, at 1.7 and 2.6 times the measured."}, "notes": ["BoltzTraP2 interpolated the bands from 602 irreducible k-points. The sums over the Fermi surface are at 300 K, without spin–orbit coupling. The plasma frequency is Drude's, unscreened. All electrons are taken to have one mean free path λ, which isn't calculated. Correlations that make electrons heavier are left out."], "values": {"plasma_frequency_eV": 3.02, "rms_fermi_velocity_1e5_m_per_s": 3.24, "resistivity_times_mean_free_path_1e-16_ohm_m2": 19.5, "lowest_plasma_frequency_eV": 2.16, "highest_plasma_frequency_eV": 4.04, "resistivity_times_mean_free_path_along_best_axis_1e-16_ohm_m2": 12.1, "resistivity_times_mean_free_path_along_worst_axis_1e-16_ohm_m2": 32.5}, "structure": {"cell": {"a": 3.871, "b": 11.688, "c": 6.771}, "sites": [["Sc", "4d", 0, 0.2088, 0], ["Hf", "2a", 0, 0, 0.3713], ["Pd", "2b", 0.5, 0, 0.0381], ["Pd", "4e", 0.5, 0.1294, 0.6669], ["Ge", "2a", 0, 0, 0.7831], ["Ge", "4e", 0.5, 0.1641, 0.2931]], "relaxed_in": "r²SCAN", "starting_structure": "a calculated one from the Open Quantum Materials Database"}, "ground_state": {"method": "r²SCAN", "program": "dft", "energy_above_hull_meV_per_atom": 11, "magnetic_order": "none"}, "notes_on_the_results": {"notes": ["The plasma frequency is 4.04 eV along a, 2.51 along c and 2.16 along b, with a root mean square of 3.02. On their own k-mesh, these sums have 0.57 states per eV and atom at the Fermi level.", "The resistivity times λ is 12.1 × 10⁻¹⁶ Ω m² along a, 24.3 along c and 32.5 along b, with a harmonic mean of 19.5."]}, "run_times": {"this_property": ["r²SCAN single point with band energies (9 atoms, 300 k-points, bands at 92 k-points): 37 s on 4 vCPUs (AMD EPYC).", "r²SCAN single point with band energies, 4 runs (9 atoms, 300 k-points): from 17 s (bands at 228 k-points) to 30 s (bands at 602 k-points) on 16 vCPUs (AMD EPYC), summing to 98 s.", "BoltzTraP2, band interpolation and Boltzmann transport, 3 runs (9 atoms, 6 bands): from 5 s (92 irreducible k-points) to 7 s (602 irreducible k-points) on 4 vCPUs (AMD EPYC), summing to 18 s.", "Together these used 30 vCPU-minutes."]}}